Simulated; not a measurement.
{"formula": "Pb2MnWO6", "space_group": "Pnma", "property": "effective masses", "method": {"name": "r²SCAN+U without spin–orbit coupling or phonons, as the bare bands' conductivity masses, averaged over each edge's carriers at 300 K", "program": "The DFT code and BoltzTraP2 26.3.1"}, "notes": ["A carrier's mass is the harmonic mean over directions.", "The distance to the next band is the least at one k-point, among the states within 0.1 eV of the edge.", "Spin–orbit coupling on its heavy atoms can change the masses markedly.", "The moments are held in their order, which a real crystal may have lost at 300 K. Another order, even of nearly the same energy, can halve or double a heavy mass.", "Values are capped at 50 mₑ. A heavier mass is only rough, and the interpolation's noise can make it far too light.", "These masses can depend strongly on the U, and with the same U two codes differed by a quarter in one of our tests. Real carriers in such a crystal may hop as small polarons, which are left out.", "Coordinates of k are in the reciprocal axes of the conventional cell.", "The remaining notes are on the crystal's structure and ground state.", "In our tests on oxides, the gap in r²SCAN with a U missed measured ones by 0.5 eV on average, and was about as often too wide as too narrow.", "r²SCAN+U can choose the wrong magnetic order, or give one to a crystal that really has none."], "caution": "Some of these results are doubtful; see the notes after them.", "structure": {"cell": {"a": 11.76, "b": 7.984, "c": 5.877}, "sites": [["Pb", "8d", 0.1505, 0.0064, 0.2059], ["Mn", "4c", 0.3856, 0.25, 0.2374], ["W", "4c", 0.1154, 0.25, 0.7505], ["O", "4c", 0.0062, 0.25, 0.9833], ["O", "4c", 0.0174, 0.25, 0.5142], ["O", "4c", 0.2332, 0.25, 0.0428], ["O", "4c", 0.252, 0.25, 0.565], ["O", "8d", 0.1396, 0.0131, 0.788]], "relaxed_in": "r²SCAN+U (U = 1.7 eV on Mn and 3 eV on W)", "starting_structure": "a calculated one from the Materials Project"}, "values": {"electron_mass_mₑ": 3.9, "electron_masses_by_direction_mₑ": {"along b": 2.3, "along c": 3.1, "along a": "over 50"}, "electron_density_of_states_mass_mₑ": 4.4, "effective_density_of_conduction_states_at_300_K_per_cm3": 2.3e+20, "conduction_bottom_at": "Γ", "distance_to_the_next_conduction_band_of_its_spin_eV": 0.03, "hole_mass_mₑ": 6.8, "hole_masses_by_direction_mₑ": {"along b": 3.1, "along c": 11, "along a": 35}, "hole_density_of_states_mass_mₑ": 10, "effective_density_of_valence_states_at_300_K_per_cm3": 8.1e+20, "valence_top_at": "zone-boundary point k = (0, 0.5, 0.5)", "distance_to_the_next_valence_band_of_its_spin_eV": 0.0}, "ground_state": {"method": "r²SCAN+U", "program": "dft", "energy_above_hull_meV_per_atom": 0, "magnetic_order": "antiferromagnetic"}, "notes_on_the_results": {"notes": ["Electrons, whose edge lies at Γ: 2.32 mₑ along b, 3.13 along c and 97 along a, with a harmonic mean of 3.94. Their density-of-states mass, with all bands and valleys, is 4.43 mₑ. At the edge's own wavevector, the next band of its spin lies 0.08 eV higher. Among the states within 0.1 eV of the edge, that vertical distance falls to about 0.03 eV.", "Two bands of one spin meet at the valence top, to within 5 meV."], "on_the_method": {"known_error": "We have no test on magnets or on bands as narrow as its electrons' and holes', whose masses depend strongly on the functional and the U, and whose real carriers often hop as small polarons."}}, "run_times": {"this_property": ["r²SCAN+U single point with band energies, 6 runs (40 atoms, 80 k-points, spin-polarised): from 42 s (bands at 2 k-points) to 7.5 min (bands at 320 k-points) on 16 vCPUs (AMD EPYC), summing to 22 min.", "BoltzTraP2, band interpolation and Boltzmann transport (40 atoms, 16 bands, 258 irreducible k-points): 4 s on 4 vCPUs (AMD EPYC).", "Together these used 5.9 vCPU-hours."]}}